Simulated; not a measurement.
{"series": "A molecule parts over two of the surface's atoms (the etchant: Cl₂; the proton's relay: none; the surface: bare GaP(110); the atoms to which its halves are drawn: Ga and P; the earlier steps' gas: Cl₂)", "what_changes": "the number of earlier steps on that atom", "about": "These values are gathered from the members' own records, and the series may have further members that aren't given here. A pair of members is compared in the methods that have both. The methods disagree on it if two put it in opposite orders, each by more than any stated margin, and it's otherwise too close to tell if one is within that margin. Signs are counted likewise. A percentage is null where the mean size is within the margin. Agreement between methods doesn't show that they're right.", "quantities": [{"quantity": "the reaction energy, in eV", "methods_and_checks": ["Plane-wave PAW DFT on slabs in VASP 6.6.1, with no zero-point terms. A learned potential proposed the structures, r²SCAN+rVV10 converged them, and any other method is a single point on those. This sort of step hasn't been checked against measurements. Where 17 saddles from the same search were set against experiments, mostly for small molecules on silicon and metals, r²SCAN+rVV10's energy from the gas was off by 0.38 eV on average (70% of their mean size), and too low in 16. These checks, and any counts of repeated searches, are from calculations in our DFT code, another code. The quickest 26 of 28 steps that were searched afresh in both codes had the same sort of outcome, though in one a search found only a part of the path. Their r²SCAN+rVV10 barriers and other energies differed by a mean 0.018 eV (under 2%), and by at most 0.05 eV but for two reaction energies (0.13 and 0.28 eV), whose searches probably found different products. The other 2 weren't compared. RPBE has no dispersion term, so can put a state that dispersion binds, as it does a large adsorbed molecule, far too high. The methods' agreement is therefore also counted without it."], "members": [{"member": "1", "note": "Its own record lists a doubt. On its path the gas has already split at other atoms by the path's start, at -3.00 eV in r²SCAN+rVV10, and the way on to the named cation is uphill. In its path's product the new halogen also bridges to a second cation, Ga50. Its path ends as *GaCl–Cl + Cl (on 1 P), where Cl63 is shared with Ga50.", "r²SCAN+rVV10": -2.17, "HSE06-D3(BJ)": -2.02, "rev-vdW-DF2": -2.03, "RPBE": -1.24}, {"member": "2", "note": "Its own record lists a doubt. On its path the gas has already split at other atoms by the path's start, at -3.47 eV in r²SCAN+rVV10, and the way on to the named cation is uphill. In its path's product the new halogen lies nearer to a second cation, Ga51. Its path ends as *GaCl₂–Cl + Cl (on 1 P), where Cl65 is shared with Ga51.", "r²SCAN+rVV10": -3.15, "HSE06-D3(BJ)": -3.09, "rev-vdW-DF2": -2.97, "RPBE": -2.24}], "agreement": {"margin": 0.03, "all methods but RPBE": {"on_each_member's_sign": {"agree": 2, "disagree": 0}, "on_each_pair's_order": {"agree": 1, "disagree": 0}}, "all methods": {"on_each_member's_sign": {"agree": 2, "disagree": 0}, "on_each_pair's_order": {"agree": 1, "disagree": 0}}, "HSE06-D3(BJ) against r²SCAN+rVV10": {"on_each_member's_sign": {"agree": 2, "disagree": 0}, "on_each_pair's_order": {"agree": 1, "disagree": 0}, "mean_difference": 0.105, "mean_absolute_difference_as_percent_of_the_mean_size": 3.9, "mean_absolute_difference_in_changes_between_members_as_percent_of_their_mean_size": 9.2}, "rev-vdW-DF2 against r²SCAN+rVV10": {"on_each_member's_sign": {"agree": 2, "disagree": 0}, "on_each_pair's_order": {"agree": 1, "disagree": 0}, "mean_difference": 0.16, "mean_absolute_difference_as_percent_of_the_mean_size": 6.0, "mean_absolute_difference_in_changes_between_members_as_percent_of_their_mean_size": 4.1}, "RPBE against r²SCAN+rVV10": {"on_each_member's_sign": {"agree": 2, "disagree": 0}, "on_each_pair's_order": {"agree": 1, "disagree": 0}, "mean_difference": 0.92, "mean_absolute_difference_as_percent_of_the_mean_size": 34.6, "mean_absolute_difference_in_changes_between_members_as_percent_of_their_mean_size": 2.0}}}]}